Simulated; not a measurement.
{"material": "amorphous Ge₅₀Se₂₇Te₂₃", "family": "selector and phase-change alloys", "design": {"base": "Ge", "second": "Te", "second_percent": 23, "third": "Se", "third_percent": 27, "fourth": null, "fourth_percent": 0}, "nominal_atomic_percent": {"Ge": 50.0, "Se": 27.0, "Te": 23.0}, "method": "A learned potential (a NEP) cooled 6 melts of about 100 atoms (starting temperature 1200 K) at 0.7 K/ps, under 0.3 GPa, and another, PET-MAD, annealed them. r²SCAN+rVV10 then relaxed each glass's atoms and volume at 0 K. The melts were cooled under a load, which was chosen to bring six trial glasses near their measured densities. So fast a quench leaves more disorder than a real glass has, and the composition may really crystallise or unmix. The cells were relaxed in r²SCAN+rVV10 at one k-point, without spin, first by VASP and then more tightly by our DFT code, which moved a cell's atoms by up to 0.82 Å. The density, the neighbours, the spectrum and HSE06's levels are our DFT code's, of the cells as it left them. The moduli, the formation energy and any dielectric constant are VASP's, of the cells as VASP had left them. A cell counts as relaxed if no force is over 0.15 eV/Å. A learned potential proposes how the ions follow a strain or a field, and directions in which it slides are pinned. That can leave one cell's modulus a fifth too high. The moduli are Voigt's averages, an upper bound. Neighbours are counted within 0.4 Å of the sum of their covalent radii but not across four-membered rings, and their means are over the atoms. The mean bond length averages each kind of bond's median. The formation energy is from the elements' crystals and molecules, whose runs had their own cutoff and k-meshes, with no correction. The electrons' responses are plain r²SCAN's. The spectrum is our DFT code's, of independent electrons on a 2×2×2 mesh, with the empty bands raised by HSE06's shift. Tauc's line is fitted where α is 100,000 to 400,000 per cm. The index is at 1550 nm, from that spectrum alone. The index leaves out the defects' absorption, below the Tauc gap or under 0.25 eV in r²SCAN. A nearly gapless cell's index can be a fifth from the others'. In plain r²SCAN the mean gap of the cells is 0.55 eV at Γ, but 0.33 eV on the spectrum's mesh, so a gap at Γ can overstate a cell's band gap.", "check_against_measurements": {"summary": "Against measurements on chalcogenide films and glasses, this method's mean error, and its root-mean-square error in a change, were: density 3% low and 4% (32 cases, and 1 with no value); Young's modulus 14% low and 20% (32 cases); index 7% high and 11% (18 cases); dielectric constant κ 4% high and 24% (8 cases, and 2 with no value); Tauc gap 22% low and 29% (27 cases). Over amorphous materials of all sorts, they were 1% high and 2% for 50 bond lengths, and 1% high and 13% for 53 coordination numbers. Between like materials the Tauc gap did no better than predicting no change. There were too few cases to judge dielectric constant κ. No formation energy or thermal conductivity was compared. The check didn't have our DFT code's relaxation, spectra and levels, so the errors with those are untested.", "properties": {"density": {"bar": "met", "least_change_taken_as_resolved": "10%"}, "Young's modulus": {"bar": "missed, with an error in a change of 20%, against a bar of 13% and 44% for predicting no change", "least_change_taken_as_resolved": "22%"}, "refractive index": {"bar": "missed, with an error in a change of 11%, against a bar of 3.5% and 22% for predicting no change", "least_change_taken_as_resolved": "13%"}, "mean bond length": {"bar": "missed, with an error in a change of 2.7% among films, against a bar of 2% and 22% for predicting no change", "least_change_taken_as_resolved": "4%"}, "mean coordination number": {"bar": "missed, with an error in a change of 13% (15% among films), against a bar of 10% and 69% for predicting no change", "least_change_taken_as_resolved": "17%"}}, "failed": {"Tauc gap, between like materials": "an error in a change of 29%, against a bar of 9% and 24% for predicting no change"}}, "density_g_per_cm3": {"mean": 5.197, "standard_error": 0.026, "cells": 6}, "youngs_modulus_gpa": null, "refractive_index": {"mean": 4.28, "standard_error": 0.091, "cells": 6}, "static_dielectric_constant": {"mean": 27.716, "standard_error": 3.926, "cells": 3}, "tauc_gap_ev": {"mean": 0.58, "standard_error": 0.061, "cells": 6}, "mean_coordination": {"mean": 3.013, "standard_error": 0.012, "cells": 6}, "mean_bond_length_angstrom": {"mean": 2.587, "standard_error": 0.014, "cells": 6}, "formation_energy_ev_per_atom": {"mean": -0.031, "standard_error": 0.001, "cells": 6}, "reuss_lower_bound_on_youngs_modulus_gpa": null, "neighbours": {"Ge": {"Ge": {"number": 1.067, "median_distance_angstrom": 2.541}, "Se": {"number": 1.34, "median_distance_angstrom": 2.494}, "Te": {"number": 1.137, "median_distance_angstrom": 2.717}}, "Se": {"Ge": {"number": 2.481, "median_distance_angstrom": 2.494}}, "Te": {"Ge": {"number": 2.471, "median_distance_angstrom": 2.717}}}, "spectrum": {"note": "Near and below the gap it includes the defect states that so fast a quench leaves. There one cell's transition can dominate, and so coarse a mesh can exaggerate it. Points that those lowest transitions dominate are left out.", "photon_energy_ev": [0.1, 1.1, 1.6, 2.1, 2.6, 3.1, 3.6], "epsilon_2": [0.0, 5.662, 9.17, 11.315, 13.187, 14.513, 14.805]}, "each_cells_hse06_gap_between_levels_at_gamma_ev": [0.91, 0.758, 0.795, 0.697, 1.049, 0.49], "hse06_shift_of_the_spectrum_ev": 0.296, "each_cells_refractive_index": [4.05, 4.432, 4.221, 4.344, 4.052, 4.613], "notes_on_the_results": {"why_null": "Values of youngs_modulus_gpa and reuss_lower_bound_on_youngs_modulus_gpa that aren't known to be sound are left out.", "remarks": ["Cell 2 gave no response to a field. The electrons didn't reach self-consistency.", "HSE06's highest filled and lowest empty levels at Γ may be a defect's.", "HSE06's shift is how much further apart it puts the six levels on each side of the gap, on average, than r²SCAN does.", "Tauc's line is fitted to the cells' mean r²SCAN spectrum of independent electrons, raised by HSE06's shift, where α is 100,000 to 400,000 cm⁻¹.", "The cells that have a spectrum have a mean density of 5.197 g/cm³.", "These cells' mean spectrum absorbs at the index's wavelength (α is about 40,000 cm⁻¹), so that figure is the real part."]}, "run_times": ["melt and quench on a learned NEP in LAMMPS, and an anneal on PET-MAD-S 1.6, 6 runs (100 atoms): 1,114 to 1,463 s each on 4 vCPUs (AMD EPYC).", "r²SCAN+rVV10 relaxation in our DFT code, 6 runs (100 atoms): 106 to 343 s each on 8 vCPUs (AMD EPYC, Intel Xeon).", "r²SCAN optical spectrum and HSE06 levels in our DFT code, 6 runs (100 atoms): 108 to 260 s each on 16 vCPUs (AMD EPYC, Intel Xeon)."]}